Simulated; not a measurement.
{"formula": "PbCdIn2Br6", "space_group": "P4mm", "property": "refractive index and optical absorption", "method": {"name": "r²SCAN with spin–orbit coupling, by independent particles, with the shift that would give HSE06's gap without the coupling, and without excitons, local fields or phonons", "program": "dft", "known_error": "In our tests it missed 15 measured gaps of compounds of Tl, Pb or Bi by 0.4 eV on average, mostly too low, and eight refractive indices were 4% too high."}, "notes": ["Each transition is smeared by 0.1 eV, which limits how well an onset is placed.", "In our tests on five halides of Tl or Pb, HSE06's gap with the coupling was 0.4 to 1.0 eV narrower than the measured one.", "The remaining notes are on the crystal's structure and ground state.", "Without spin–orbit coupling, the gap in r²SCAN+rVV10 of a halide of Tl or Pb is typically about 10% too narrow.", "With spin–orbit coupling a gap in r²SCAN+rVV10 is usually too narrow, so it needn't be nearer the real one than the gap without."], "caution": "The crystal's structure or ground state is in some doubt; see the notes after the results.", "structure": {"cell": {"a": 7.766, "c": 6.037}, "sites": [["Pb", "1a", 0, 0, 0], ["Cd", "1b", 0.5, 0.5, 0.0137], ["In", "2c", 0.5, 0, 0.5806], ["Br", "1a", 0, 0, 0.4725], ["Br", "1b", 0.5, 0.5, 0.4379], ["Br", "4d", 0.2618, 0.2618, 0.8855]], "relaxed_in": "r²SCAN+rVV10", "starting_structure": "a calculated one from the Alexandria database"}, "values": {"refractive_index_at_long_wavelengths": 2.13, "electronic_permittivity": 4.54, "refractive_index_at_589_nm": 2.28, "refractive_index_at_589_nm_by_polarisation": {"across c": 2.26, "along c": 2.31}, "birefringence_at_long_wavelengths": 0.008, "birefringence_at_589_nm": 0.047, "abbe_number": 8.7, "onset_of_direct_absorption_at_1_per_μm_eV": 2.98, "onset_above_band_gap_eV": 0.38, "onset_of_direct_absorption_at_10_per_μm_eV": 3.13, "direct_absorption_at_589_nm_per_μm": 0, "efficiency_of_an_ideal_solar_cell_0.5_μm_thick_by_direct_absorption_percent": 4.1}, "ground_state": {"method": "r²SCAN+rVV10", "program": "dft", "energy_above_hull_meV_per_atom": 105, "magnetic_order": "none"}, "notes_on_the_results": {"notes": ["Every transition is moved up by 0.46 eV, which without the coupling would make the least direct gap 3.42 eV, as in HSE06. The coupling narrows r²SCAN's least direct gap by 0.44 eV, to 2.52 eV, which the shift makes 2.98 eV. It narrows r²SCAN's band gap by 0.41 eV, and the same change turns the 3.00 eV in HSE06 into 2.60 eV.", "All polarisations reach 1 per μm together, at 2.98 eV.", "Up to 10 eV, the mean ε₂, smoothed by 0.1 eV, has a peak of 7.7 at 5.6 eV.", "Sunlight (AM1.5G) offers 5.1 mA/cm² above the band gap of 2.60 eV, of which a film 500 nm thick on a mirror, with no reflection at its front, absorbs 2.0 by direct transitions. With only the radiative loss of a perfect absorber with that gap, a film's efficiency would be 4.1%. With so indirect a gap a real film also absorbs with a phonon's help, as silicon does, and could be far more efficient.", "Without the coupling, by the same functional and shift, absorption would reach 1 per μm at 3.42 eV, which is 0.42 eV above its band gap of 3.00 eV; the spread between polarisations would be 0.09 eV; the index at 589 nm would be 2.22; the Abbe number would be 12.4; a film's efficiency would be 1.3%.", "The remaining notes are on the crystal's structure and ground state.", "The crystal's strongest bonds, judged by their lengths, formed layers before its relaxation, and now form a three-dimensional network."]}, "run_times": {"this_property": ["r²SCAN single point, 2 runs (10 atoms): 4 s (36 k-points) and 6 s (108 k-points) on 4 vCPUs (AMD EPYC).", "r²SCAN single point with band energies, 2 runs (10 atoms, 36 k-points): 6 s (bands at 16 k-points) and 9 s (bands at 37 k-points) on 4 vCPUs (AMD EPYC).", "HSE06 single point with band energies (10 atoms, 36 k-points, bands at 4 k-points): 21 s on 16 vCPUs (Intel Xeon).", "r²SCAN+SOC single point with band energies (10 atoms, 36 k-points, with a search for the band edges over many further k-points): 26 s on 16 vCPUs (Intel Xeon).", "r²SCAN+SOC single point with independent-particle optics (10 atoms, 54 k-points, 3,456-point k-mesh for the optics, 226 bands): 9.5 min on 16 vCPUs (Intel Xeon).", "r²SCAN single point with independent-particle optics (10 atoms, 54 k-points, 3,456-point k-mesh for the optics, 113 bands): 5.0 min on 16 vCPUs (Intel Xeon).", "r²SCAN single point with independent-particle optics (10 atoms, 48 k-points, 12-point k-mesh for the optics, 113 bands, k·p interpolation between the k-points): 25 s on 4 vCPUs (AMD EPYC).", "Together these used 4.1 vCPU-hours."]}}